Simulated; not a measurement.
{"material": "amorphous Ti₁O₁.₂₂N₀.₅₂ on 4H-SiC", "family": "amorphous insulators on GaN and silicon carbide", "design": {"channel": "4H-SiC", "host": "Ti", "guest": null, "share": 0.1, "nitrogen": 0.3}, "what": "one periodic stack of amorphous Ti₁O₁.₂₂N₀.₅₂ and 4H-SiC(0001), with two interfaces", "formula": "Ti37C120H24N22O53Si120", "method": "Quenched from the melt with the learned potential PET-MAD, and partly relaxed in r²SCAN with the channel's inner planes held. The barriers use this stack's line-up, HSE06 edges for the channel, and dielectric-dependent PBE0 edges for the vibrating glass. The channel is two mirrored halves, whose backs are capped with hydrogen and face each other across a gap.", "check_against_measurements": {"summary": "Barriers for holes were compared with 18 photoemission values from three groups, mostly of simple oxides on GaN. A change of insulator within one group's values was 0.63 eV off, against 1.03 eV for predicting no change, but among the metal oxides alone it was hardly better than predicting no change. Barriers for electrons failed the same check (1.6 eV off, no better than no change), and oxynitrides, the interface's own dipole and the other properties are unchecked.", "properties": {"barrier for holes": {"bar": "missed, with an error in a change of 0.63 eV, where 0.5 was allowed and predicting no change gives 1.03", "least_change_taken_as_resolved": "0.65 eV"}}, "failed": {"barrier for electrons": "an error in a change of 1.63 eV, against a bar of 0.50 and 1.60 for predicting no change"}}, "known_limit": "Against 12 measured cases on GaN and SiC, ten of this method's conduction edges were within about 0.8 eV, as often high as low. MgO's was about 3 eV too low, and that of an oxide of Al and Ti 1.5 eV too high. So a change in the barrier for electrons between insulators was no better than predicting none.", "caveats": ["By our own rule, a cell is partly crystallised if its cations' strongest Bragg peak is over half a perfect crystal's. Glassy ones have 0.15 to 0.4 of it, and some lie between.", "The hybrid's gaps of these glasses can miss those of real films by about 2 eV either way. Silica's is 9.9 eV against a measured 8.9 (Afanas'ev and Stesmans, 2000), and MgO's barriers on GaN are 2.3 eV for holes and 0.1 for electrons, against a measured 1.2 and 2.8 (Supardan and colleagues, 2019)."], "quench_ps": 13.8, "partly_crystallised": false, "strongest_bragg_peak_of_the_cations": 0.342, "barriers_ev": {"electrons": -0.769, "holes": 0.717}, "r2scan_gap_at_one_k_point_ev": 1.636, "largest_force_left_ev_angstrom": 0.101, "structure_from_learned_potential": {"lattice_angstrom": [[9.228, 5.328, 0.0], [-9.228, 5.328, 0.0], [0.0, 0.0, 43.028]], "sites_fractional": [["Si", 0.9986, 0.5036, 0.6373], ["Si", 0.1676, 0.835, 0.6363], ["Si", 0.9976, 0.001, 0.6369], ["Si", 0.1657, 0.3338, 0.6366], ["Si", 0.339, 0.6705, 0.6381], ["Si", 0.3326, 0.167, 0.6358], ["Si", 0.4967, 0.4987, 0.6353], ["Si", 0.665, 0.8399, 0.638], ["Si", 0.5024, 0.0041, 0.6373], ["Si", 0.6678, 0.3394, 0.6364], ["Si", 0.8321, 0.6715, 0.6365], ["Si", 0.835, 0.1749, 0.6378], ["C", 0.1689, 0.6676, 0.6233], ["C", 0.3347, 0.0018, 0.6224], ["C", 0.165, 0.1668, 0.6222], ["C", 0.3316, 0.5007, 0.6223], ["C", 0.5004, 0.8372, 0.6222], ["C", 0.4996, 0.3339, 0.6214], ["C", 0.6639, 0.6698, 0.6227], ["C", 0.8329, 0.005, 0.6227], ["C", 0.6677, 0.1719, 0.6225], ["C", 0.8339, 0.5057, 0.6219], ["C", 0.9998, 0.8355, 0.6222], ["C", 0.0016, 0.3377, 0.6225], ["Si", 0.1672, 0.6665, 0.5789], ["Si", 0.3338, 0.0002, 0.5784], ["Si", 0.1659, 0.1664, 0.5783], ["Si", 0.3328, 0.5002, 0.5784], ["Si", 0.5002, 0.834, 0.5786], ["Si", 0.5001, 0.3332, 0.578], ["Si", 0.6661, 0.6674, 0.5786], ["Si", 0.833, 0.001, 0.5788], ["Si", 0.6669, 0.1674, 0.5786], ["Si", 0.8335, 0.5011, 0.5783], ["Si", 0.9997, 0.8335, 0.5784], ["Si", 0.0002, 0.334, 0.5786], ["C", 0.1667, 0.5, 0.5639], ["C", 0.3333, 0.8333, 0.5639], ["C", 0.1667, 1.0, 0.5639], ["C", 0.3333, 0.3333, 0.5639], ["C", 0.5, 0.6667, 0.5639], ["C", 0.5, 0.1667, 0.5639], ["C", 0.6667, 0.5, 0.5639], ["C", 0.8333, 0.8333, 0.5639], ["C", 0.6667, 1.0, 0.5639], ["C", 0.8333, 0.3333, 0.5639], ["C", 0.0, 0.6667, 0.5639], ["C", 0.0, 0.1667, 0.5639], ["Si", 0.1667, 0.5, 0.5199], ["Si", 0.3333, 0.8333, 0.5199], ["Si", 0.1667, 1.0, 0.5199], ["Si", 0.3333, 0.3333, 0.5199], ["Si", 0.5, 0.6667, 0.5199], ["Si", 0.5, 0.1667, 0.5199], ["Si", 0.6667, 0.5, 0.5199], ["Si", 0.8333, 0.8333, 0.5199], ["Si", 0.6667, 1.0, 0.5199], ["Si", 0.8333, 0.3333, 0.5199], ["Si", 0.0, 0.6667, 0.5199], ["Si", 0.0, 0.1667, 0.5199], ["C", 0.1667, 0.6667, 0.5052], ["C", 0.3333, 0.0, 0.5052], ["C", 0.1667, 0.1667, 0.5052], ["C", 0.3333, 0.5, 0.5052], ["C", 0.5, 0.8333, 0.5052], ["C", 0.5, 0.3333, 0.5052], ["C", 0.6667, 0.6667, 0.5052], ["C", 0.8333, 0.0, 0.5052], ["C", 0.6667, 0.1667, 0.5052], ["C", 0.8333, 0.5, 0.5052], ["C", 0.0, 0.8333, 0.5052], ["C", 0.0, 0.3333, 0.5052], ["Si", 0.1667, 0.6667, 0.4613], ["Si", 0.3333, 0.0, 0.4613], ["Si", 0.1667, 0.1667, 0.4613], ["Si", 0.3333, 0.5, 0.4613], ["Si", 0.5, 0.8333, 0.4613], ["Si", 0.5, 0.3333, 0.4613], ["Si", 0.6667, 0.6667, 0.4613], ["Si", 0.8333, 0.0, 0.4613], ["Si", 0.6667, 0.1667, 0.4613], ["Si", 0.8333, 0.5, 0.4613], ["Si", 0.0, 0.8333, 0.4613], ["Si", 0.0, 0.3333, 0.4613], ["C", 1.0, 0.5, 0.4468], ["C", 0.1667, 0.8333, 0.4468], ["C", 0.0, 0.0, 0.4468], ["C", 0.1667, 0.3333, 0.4468], ["C", 0.3333, 0.6667, 0.4468], ["C", 0.3333, 0.1667, 0.4468], ["C", 0.5, 0.5, 0.4468], ["C", 0.6667, 0.8333, 0.4468], ["C", 0.5, 1.0, 0.4468], ["C", 0.6667, 0.3333, 0.4468], ["C", 0.8333, 0.6667, 0.4468], ["C", 0.8333, 0.1667, 0.4468], ["Si", 1.0, 0.5, 0.4028], ["Si", 0.1667, 0.8333, 0.4028], ["Si", 0.0, 0.0, 0.4028], ["Si", 0.1667, 0.3333, 0.4028], ["Si", 0.3333, 0.6667, 0.4028], ["Si", 0.3333, 0.1667, 0.4028], ["Si", 0.5, 0.5, 0.4028], ["Si", 0.6667, 0.8333, 0.4028], ["Si", 0.5, 1.0, 0.4028], ["Si", 0.6667, 0.3333, 0.4028], ["Si", 0.8333, 0.6667, 0.4028], ["Si", 0.8333, 0.1667, 0.4028], ["C", 0.1667, 0.6667, 0.3882], ["C", 0.3333, 0.0, 0.3882], ["C", 0.1667, 0.1667, 0.3882], ["C", 0.3333, 0.5, 0.3882], ["C", 0.5, 0.8333, 0.3882], ["C", 0.5, 0.3333, 0.3882], ["C", 0.6667, 0.6667, 0.3882], ["C", 0.8333, 0.0, 0.3882], ["C", 0.6667, 0.1667, 0.3882], ["C", 0.8333, 0.5, 0.3882], ["C", 0.0, 0.8333, 0.3882], ["C", 0.0, 0.3333, 0.3882], ["H", 0.1667, 0.6667, 0.3633], ["H", 0.3333, 0.0, 0.3633], ["H", 0.1667, 0.1667, 0.3633], ["H", 0.3333, 0.5, 0.3633], ["H", 0.5, 0.8333, 0.3633], ["H", 0.5, 0.3333, 0.3633], ["H", 0.6667, 0.6667, 0.3633], ["H", 0.8333, 0.0, 0.3633], ["H", 0.6667, 0.1667, 0.3633], ["H", 0.8333, 0.5, 0.3633], ["H", 0.0, 0.8333, 0.3633], ["H", 0.0, 0.3333, 0.3633], ["Si", 0.0017, 0.5027, 0.9996], ["Si", 0.1667, 0.837, 0.9996], ["Si", 0.0007, 0.0008, 0.9998], ["Si", 0.1673, 0.3372, 0.9994], ["Si", 0.332, 0.6684, 0.9994], ["Si", 0.3331, 0.169, 0.9996], ["Si", 0.4984, 0.5032, 0.9996], ["Si", 0.6632, 0.8316, 0.9996], ["Si", 0.4991, 0.0025, 0.0001], ["Si", 0.6665, 0.3337, 0.0001], ["Si", 0.832, 0.6666, 0.0006], ["Si", 0.8327, 0.1669, 0.0004], ["C", 0.1666, 0.67, 0.0143], ["C", 0.3323, 0.003, 0.0148], ["C", 0.1663, 0.1688, 0.0138], ["C", 0.3322, 0.5023, 0.0149], ["C", 0.4988, 0.8348, 0.0144], ["C", 0.4997, 0.3352, 0.0138], ["C", 0.6657, 0.6671, 0.0146], ["C", 0.8329, 0.9992, 0.0143], ["C", 0.6667, 0.1679, 0.0145], ["C", 0.8332, 0.4999, 0.0147], ["C", 0.9995, 0.8345, 0.0142], ["C", 1.0, 0.3348, 0.014], ["Si", 0.1668, 0.6674, 0.0583], ["Si", 0.3331, 0.0004, 0.0585], ["Si", 0.1666, 0.1671, 0.0582], ["Si", 0.3331, 0.5005, 0.0585], ["Si", 0.4997, 0.8334, 0.0583], ["Si", 0.4999, 0.3336, 0.0582], ["Si", 0.6662, 0.6667, 0.0584], ["Si", 0.8332, 0.9996, 0.0583], ["Si", 0.6666, 0.1669, 0.0585], ["Si", 0.8334, 0.4998, 0.0585], ["Si", 0.0, 0.8336, 0.0584], ["Si", 0.0002, 0.3338, 0.0583], ["C", 0.1667, 0.5, 0.073], ["C", 0.3333, 0.8333, 0.073], ["C", 0.1667, 1.0, 0.073], ["C", 0.3333, 0.3333, 0.073], ["C", 0.5, 0.6667, 0.073], ["C", 0.5, 0.1667, 0.073], ["C", 0.6667, 0.5, 0.073], ["C", 0.8333, 0.8333, 0.073], ["C", 0.6667, 1.0, 0.073], ["C", 0.8333, 0.3333, 0.073], ["C", 0.0, 0.6667, 0.073], ["C", 0.0, 0.1667, 0.073], ["Si", 0.1667, 0.5, 0.117], ["Si", 0.3333, 0.8333, 0.117], ["Si", 0.1667, 1.0, 0.117], ["Si", 0.3333, 0.3333, 0.117], ["Si", 0.5, 0.6667, 0.117], ["Si", 0.5, 0.1667, 0.117], ["Si", 0.6667, 0.5, 0.117], ["Si", 0.8333, 0.8333, 0.117], ["Si", 0.6667, 1.0, 0.117], ["Si", 0.8333, 0.3333, 0.117], ["Si", 0.0, 0.6667, 0.117], ["Si", 0.0, 0.1667, 0.117], ["C", 0.1667, 0.6667, 0.1317], ["C", 0.3333, 0.0, 0.1317], ["C", 0.1667, 0.1667, 0.1317], ["C", 0.3333, 0.5, 0.1317], ["C", 0.5, 0.8333, 0.1317], ["C", 0.5, 0.3333, 0.1317], ["C", 0.6667, 0.6667, 0.1317], ["C", 0.8333, 0.0, 0.1317], ["C", 0.6667, 0.1667, 0.1317], ["C", 0.8333, 0.5, 0.1317], ["C", 0.0, 0.8333, 0.1317], ["C", 0.0, 0.3333, 0.1317], ["Si", 0.1667, 0.6667, 0.1756], ["Si", 0.3333, 0.0, 0.1756], ["Si", 0.1667, 0.1667, 0.1756], ["Si", 0.3333, 0.5, 0.1756], ["Si", 0.5, 0.8333, 0.1756], ["Si", 0.5, 0.3333, 0.1756], ["Si", 0.6667, 0.6667, 0.1756], ["Si", 0.8333, 0.0, 0.1756], ["Si", 0.6667, 0.1667, 0.1756], ["Si", 0.8333, 0.5, 0.1756], ["Si", 0.0, 0.8333, 0.1756], ["Si", 0.0, 0.3333, 0.1756], ["C", 1.0, 0.5, 0.1901], ["C", 0.1667, 0.8333, 0.1901], ["C", 0.0, 0.0, 0.1901], ["C", 0.1667, 0.3333, 0.1901], ["C", 0.3333, 0.6667, 0.1901], ["C", 0.3333, 0.1667, 0.1901], ["C", 0.5, 0.5, 0.1901], ["C", 0.6667, 0.8333, 0.1901], ["C", 0.5, 1.0, 0.1901], ["C", 0.6667, 0.3333, 0.1901], ["C", 0.8333, 0.6667, 0.1901], ["C", 0.8333, 0.1667, 0.1901], ["Si", 1.0, 0.5, 0.2341], ["Si", 0.1667, 0.8333, 0.2341], ["Si", 0.0, 0.0, 0.2341], ["Si", 0.1667, 0.3333, 0.2341], ["Si", 0.3333, 0.6667, 0.2341], ["Si", 0.3333, 0.1667, 0.2341], ["Si", 0.5, 0.5, 0.2341], ["Si", 0.6667, 0.8333, 0.2341], ["Si", 0.5, 1.0, 0.2341], ["Si", 0.6667, 0.3333, 0.2341], ["Si", 0.8333, 0.6667, 0.2341], ["Si", 0.8333, 0.1667, 0.2341], ["C", 0.1667, 0.6667, 0.2487], ["C", 0.3333, 0.0, 0.2487], ["C", 0.1667, 0.1667, 0.2487], ["C", 0.3333, 0.5, 0.2487], ["C", 0.5, 0.8333, 0.2487], ["C", 0.5, 0.3333, 0.2487], ["C", 0.6667, 0.6667, 0.2487], ["C", 0.8333, 0.0, 0.2487], ["C", 0.6667, 0.1667, 0.2487], ["C", 0.8333, 0.5, 0.2487], ["C", 0.0, 0.8333, 0.2487], ["C", 0.0, 0.3333, 0.2487], ["H", 0.1667, 0.6667, 0.2736], ["H", 0.3333, 0.0, 0.2736], ["H", 0.1667, 0.1667, 0.2736], ["H", 0.3333, 0.5, 0.2736], ["H", 0.5, 0.8333, 0.2736], ["H", 0.5, 0.3333, 0.2736], ["H", 0.6667, 0.6667, 0.2736], ["H", 0.8333, 0.0, 0.2736], ["H", 0.6667, 0.1667, 0.2736], ["H", 0.8333, 0.5, 0.2736], ["H", 0.0, 0.8333, 0.2736], ["H", 0.0, 0.3333, 0.2736], ["O", 0.1169, 0.0427, 0.8454], ["O", 0.2262, 0.9944, 0.7324], ["Ti", 0.989, 0.704, 0.8749], ["Ti", 0.6364, 0.4902, 0.8881], ["Ti", 0.8231, 0.8435, 0.6988], ["N", 0.2982, 0.1693, 0.7901], ["O", 0.031, 0.7035, 0.7321], ["Ti", 0.9594, 0.3543, 0.8668], ["Ti", 0.3498, 0.4001, 0.7609], ["O", 0.414, 0.112, 0.8387], ["O", 0.8185, 0.6817, 0.6749], ["O", 0.3306, 0.1759, 0.9607], ["Ti", 0.4952, 0.1563, 0.9312], ["Ti", 0.837, 0.5051, 0.9431], ["O", 0.9047, 0.8628, 0.7404], ["Ti", 0.3872, 0.5501, 0.8216], ["N", 0.8185, 0.5608, 0.7872], ["Ti", 0.3465, 0.8501, 0.9375], ["O", 0.9901, 0.5337, 0.8519], ["Ti", 0.5107, 0.6732, 0.9328], ["N", 0.4826, 0.5076, 0.96], ["O", 0.4667, 0.8191, 0.9075], ["O", 0.6195, 0.1391, 0.9054], ["O", 0.7837, 0.2044, 0.8591], ["O", 0.3209, 0.4926, 0.9131], ["Ti", 0.6714, 0.038, 0.8806], ["O", 0.3657, 0.675, 0.6754], ["O", 0.376, 0.5429, 0.7335], ["N", 0.8276, 0.5417, 0.9006], ["N", 0.6911, 0.0155, 0.7909], ["O", 0.4989, 0.3358, 0.9113], ["Ti", 0.1502, 0.0666, 0.763], ["N", 0.5756, 0.8988, 0.7367], ["O", 0.0348, 0.8541, 0.9029], ["N", 0.2316, 0.4155, 0.7925], ["N", 0.0042, 0.5062, 0.9592], ["Ti", 0.1634, 0.9902, 0.9285], ["O", 0.1878, 0.6771, 0.9053], ["O", 0.8552, 0.0459, 0.7226], ["Ti", 0.6657, 0.0337, 0.7026], ["O", 0.6774, 0.1806, 0.7292], ["O", 0.485, 0.4769, 0.6736], ["N", 0.5246, 0.4664, 0.7899], ["O", 0.3291, 0.1721, 0.6738], ["O", 0.9844, 0.3507, 0.727], ["O", 0.6507, 0.6708, 0.7185], ["Ti", 0.3175, 0.7434, 0.7734], ["O", 0.1688, 0.3221, 0.6752], ["Ti", 0.8021, 0.9607, 0.7647], ["Ti", 0.4524, 0.2738, 0.8183], ["O", 0.7663, 0.8026, 0.7937], ["N", 0.4479, 0.7115, 0.7967], ["Ti", 0.6459, 0.5046, 0.7021], ["N", 0.3252, 0.6703, 0.9592], ["O", 0.1763, 0.3481, 0.961], ["N", 0.6672, 0.8553, 0.6784], ["O", 0.7962, 0.0056, 0.904], ["O", 0.672, 0.3366, 0.9612], ["O", 0.7709, 0.4731, 0.7273], ["O", 0.1737, 0.8526, 0.9612], ["Ti", 0.7012, 0.6016, 0.8191], ["O", 0.3544, 0.345, 0.8469], ["O", 0.1267, 0.6501, 0.7889], ["Ti", 0.3317, 0.3072, 0.6996], ["O", 0.6776, 0.3618, 0.6744], ["N", 0.6624, 0.8279, 0.9593], ["Ti", 0.6213, 0.8549, 0.8208], ["Ti", 0.048, 0.274, 0.8027], ["Ti", 0.6379, 0.4058, 0.7638], ["Ti", 0.3255, 0.7626, 0.8711], ["Ti", 0.9482, 0.7431, 0.7641], ["O", 0.9779, 0.4957, 0.675], ["N", 0.3291, 0.0004, 0.913], ["Ti", 0.1593, 0.5193, 0.9327], ["O", 0.6389, 0.4399, 0.8451], ["N", 0.4858, 0.0091, 0.9606], ["Ti", 0.266, 0.9652, 0.8151], ["O", 0.5879, 0.2434, 0.785], ["O", 0.3069, 0.748, 0.7297], ["O", 0.2964, 0.6024, 0.8524], ["O", 0.9295, 0.3533, 0.8018], ["O", 0.832, 0.1527, 0.9624], ["N", 0.3793, 0.9349, 0.7847], ["N", 0.9829, 0.0885, 0.7845], ["Ti", 0.9632, 0.5336, 0.8086], ["O", 0.0192, 0.3704, 0.9047], ["O", 0.8321, 0.6541, 0.9626], ["Ti", 0.9368, 0.9186, 0.8248], ["Ti", 0.5749, 0.0539, 0.7661], ["O", 0.5239, 0.9031, 0.8519], ["Ti", 0.8436, 0.3609, 0.7026], ["Ti", 0.8267, 0.9956, 0.9442], ["O", 0.9817, 0.989, 0.675], ["Ti", 0.1887, 0.2102, 0.8659], ["O", 0.6116, 0.6361, 0.9024], ["O", 0.8026, 0.9529, 0.8434], ["O", 0.2084, 0.8213, 0.85], ["Ti", 0.0168, 0.2219, 0.7083], ["O", 0.1707, 0.8357, 0.6736], ["O", 0.0667, 0.2737, 0.8477], ["Ti", 0.2, 0.8318, 0.7148], ["O", 0.5168, 0.0091, 0.6751], ["N", 0.8421, 0.199, 0.6777], ["N", 0.1887, 0.2384, 0.7323], ["N", 0.4922, 0.371, 0.7289], ["Ti", 0.3403, 0.3589, 0.9358], ["N", 0.8852, 0.7286, 0.8436], ["O", 0.581, 0.6611, 0.8391], ["Ti", 0.4812, 0.7179, 0.7116], ["N", 0.0739, 0.8885, 0.7916], ["O", 0.1914, 0.173, 0.9076], ["O", 0.9992, 0.999, 0.9607]]}, "structure_after_r2scan": {"lattice_angstrom": [[9.228, 5.328, 0.0], [-9.228, 5.328, 0.0], [0.0, 0.0, 43.028]], "sites_fractional": [["Si", 0.9989, 0.5002, 0.6373], ["Si", 0.167, 0.8323, 0.637], ["Si", 0.9977, 0.9998, 0.6372], ["Si", 0.1661, 0.3314, 0.6368], ["Si", 0.3377, 0.6674, 0.6378], ["Si", 0.3328, 0.1663, 0.6362], ["Si", 0.4987, 0.4976, 0.6357], ["Si", 0.6643, 0.8359, 0.638], ["Si", 0.5015, 0.0016, 0.637], ["Si", 0.668, 0.3363, 0.6364], ["Si", 0.8328, 0.6691, 0.6364], ["Si", 0.8339, 0.17, 0.6374], ["C", 0.1682, 0.6655, 0.6234], ["C", 0.3337, 1.0, 0.6229], ["C", 0.1651, 0.1651, 0.6223], ["C", 0.3324, 0.4986, 0.6226], ["C", 0.4997, 0.8346, 0.6222], ["C", 0.5002, 0.3326, 0.6217], ["C", 0.6649, 0.6678, 0.6227], ["C", 0.8322, 0.0014, 0.6227], ["C", 0.6673, 0.1692, 0.6224], ["C", 0.8344, 0.5033, 0.6221], ["C", 0.0005, 0.8344, 0.6227], ["C", 0.0014, 0.3348, 0.6227], ["Si", 0.167, 0.6661, 0.5789], ["Si", 0.3335, 0.9999, 0.5787], ["Si", 0.1659, 0.166, 0.5784], ["Si", 0.3328, 0.4996, 0.5785], ["Si", 0.5001, 0.8335, 0.5786], ["Si", 0.5001, 0.333, 0.5781], ["Si", 0.6661, 0.6671, 0.5786], ["Si", 0.8328, 0.0002, 0.5788], ["Si", 0.6668, 0.167, 0.5786], ["Si", 0.8336, 0.5008, 0.5784], ["Si", 0.0, 0.8335, 0.5786], ["Si", 0.0003, 0.3334, 0.5786], ["C", 0.1667, 0.5, 0.5639], ["C", 0.3333, 0.8333, 0.5639], ["C", 0.1667, 1.0, 0.5639], ["C", 0.3333, 0.3333, 0.5639], ["C", 0.5, 0.6667, 0.5639], ["C", 0.5, 0.1667, 0.5639], ["C", 0.6667, 0.5, 0.5639], ["C", 0.8333, 0.8333, 0.5639], ["C", 0.6667, 1.0, 0.5639], ["C", 0.8333, 0.3333, 0.5639], ["C", 0.0, 0.6667, 0.5639], ["C", 0.0, 0.1667, 0.5639], ["Si", 0.1667, 0.5, 0.5199], ["Si", 0.3333, 0.8333, 0.5199], ["Si", 0.1667, 1.0, 0.5199], ["Si", 0.3333, 0.3333, 0.5199], ["Si", 0.5, 0.6667, 0.5199], ["Si", 0.5, 0.1667, 0.5199], ["Si", 0.6667, 0.5, 0.5199], ["Si", 0.8333, 0.8333, 0.5199], ["Si", 0.6667, 1.0, 0.5199], ["Si", 0.8333, 0.3333, 0.5199], ["Si", 0.0, 0.6667, 0.5199], ["Si", 0.0, 0.1667, 0.5199], ["C", 0.1667, 0.6667, 0.5052], ["C", 0.3333, 0.0, 0.5052], ["C", 0.1667, 0.1667, 0.5052], ["C", 0.3333, 0.5, 0.5052], ["C", 0.5, 0.8333, 0.5052], ["C", 0.5, 0.3333, 0.5052], ["C", 0.6667, 0.6667, 0.5052], ["C", 0.8333, 0.0, 0.5052], ["C", 0.6667, 0.1667, 0.5052], ["C", 0.8333, 0.5, 0.5052], ["C", 0.0, 0.8333, 0.5052], ["C", 0.0, 0.3333, 0.5052], ["Si", 0.1667, 0.6667, 0.4613], ["Si", 0.3333, 0.0, 0.4613], ["Si", 0.1667, 0.1667, 0.4613], ["Si", 0.3333, 0.5, 0.4613], ["Si", 0.5, 0.8333, 0.4613], ["Si", 0.5, 0.3333, 0.4613], ["Si", 0.6667, 0.6667, 0.4613], ["Si", 0.8333, 0.0, 0.4613], ["Si", 0.6667, 0.1667, 0.4613], ["Si", 0.8333, 0.5, 0.4613], ["Si", 0.0, 0.8333, 0.4613], ["Si", 0.0, 0.3333, 0.4613], ["C", 1.0, 0.5, 0.4468], ["C", 0.1667, 0.8333, 0.4468], ["C", 0.0, 0.0, 0.4468], ["C", 0.1667, 0.3333, 0.4468], ["C", 0.3333, 0.6667, 0.4468], ["C", 0.3333, 0.1667, 0.4468], ["C", 0.5, 0.5, 0.4468], ["C", 0.6667, 0.8333, 0.4468], ["C", 0.5, 1.0, 0.4468], ["C", 0.6667, 0.3333, 0.4468], ["C", 0.8333, 0.6667, 0.4468], ["C", 0.8333, 0.1667, 0.4468], ["Si", 1.0, 0.5, 0.4028], ["Si", 0.1667, 0.8333, 0.4028], ["Si", 0.0, 0.0, 0.4028], ["Si", 0.1667, 0.3333, 0.4028], ["Si", 0.3333, 0.6667, 0.4028], ["Si", 0.3333, 0.1667, 0.4028], ["Si", 0.5, 0.5, 0.4028], ["Si", 0.6667, 0.8333, 0.4028], ["Si", 0.5, 1.0, 0.4028], ["Si", 0.6667, 0.3333, 0.4028], ["Si", 0.8333, 0.6667, 0.4028], ["Si", 0.8333, 0.1667, 0.4028], ["C", 0.1667, 0.6667, 0.3882], ["C", 0.3333, 0.0, 0.3882], ["C", 0.1667, 0.1667, 0.3882], ["C", 0.3333, 0.5, 0.3882], ["C", 0.5, 0.8333, 0.3882], ["C", 0.5, 0.3333, 0.3882], ["C", 0.6667, 0.6667, 0.3882], ["C", 0.8333, 0.0, 0.3882], ["C", 0.6667, 0.1667, 0.3882], ["C", 0.8333, 0.5, 0.3882], ["C", 0.0, 0.8333, 0.3882], ["C", 0.0, 0.3333, 0.3882], ["H", 0.1667, 0.6667, 0.3633], ["H", 0.3333, 0.0, 0.3633], ["H", 0.1667, 0.1667, 0.3633], ["H", 0.3333, 0.5, 0.3633], ["H", 0.5, 0.8333, 0.3633], ["H", 0.5, 0.3333, 0.3633], ["H", 0.6667, 0.6667, 0.3633], ["H", 0.8333, 0.0, 0.3633], ["H", 0.6667, 0.1667, 0.3633], ["H", 0.8333, 0.5, 0.3633], ["H", 0.0, 0.8333, 0.3633], ["H", 0.0, 0.3333, 0.3633], ["Si", 0.002, 0.5001, 0.9996], ["Si", 0.1672, 0.8346, 0.9998], ["Si", 0.001, 0.9983, 0.9998], ["Si", 0.1676, 0.3347, 0.9996], ["Si", 0.3319, 0.6658, 0.9993], ["Si", 0.3335, 0.1667, 0.9997], ["Si", 0.4986, 0.5006, 1.0], ["Si", 0.6633, 0.8291, 0.9999], ["Si", 0.4991, 0.9998, 0.0002], ["Si", 0.6659, 0.3307, 0.0005], ["Si", 0.8323, 0.6645, 0.0006], ["Si", 0.8328, 0.1645, 0.0003], ["C", 0.1665, 0.6677, 0.0143], ["C", 0.3326, 0.0009, 0.0148], ["C", 0.1665, 0.1665, 0.0137], ["C", 0.3323, 0.5, 0.015], ["C", 0.4989, 0.8324, 0.0144], ["C", 0.5, 0.333, 0.0141], ["C", 0.6664, 0.6651, 0.0147], ["C", 0.8334, 0.9974, 0.0143], ["C", 0.6671, 0.1658, 0.0146], ["C", 0.8333, 0.4978, 0.0146], ["C", 0.9998, 0.8324, 0.0141], ["C", 0.0001, 0.3323, 0.014], ["Si", 0.1667, 0.6669, 0.0582], ["Si", 0.3331, 0.0001, 0.0585], ["Si", 0.1666, 0.1666, 0.0582], ["Si", 0.333, 0.5002, 0.0584], ["Si", 0.4996, 0.8329, 0.0583], ["Si", 0.4999, 0.3332, 0.0583], ["Si", 0.6663, 0.6663, 0.0585], ["Si", 0.8332, 0.9991, 0.0583], ["Si", 0.6667, 0.1664, 0.0585], ["Si", 0.8334, 0.4993, 0.0585], ["Si", 0.0, 0.8332, 0.0584], ["Si", 0.0002, 0.3333, 0.0582], ["C", 0.1667, 0.5, 0.073], ["C", 0.3333, 0.8333, 0.073], ["C", 0.1667, 1.0, 0.073], ["C", 0.3333, 0.3333, 0.073], ["C", 0.5, 0.6667, 0.073], ["C", 0.5, 0.1667, 0.073], ["C", 0.6667, 0.5, 0.073], ["C", 0.8333, 0.8333, 0.073], ["C", 0.6667, 1.0, 0.073], ["C", 0.8333, 0.3333, 0.073], ["C", 0.0, 0.6667, 0.073], ["C", 0.0, 0.1667, 0.073], ["Si", 0.1667, 0.5, 0.117], ["Si", 0.3333, 0.8333, 0.117], ["Si", 0.1667, 1.0, 0.117], ["Si", 0.3333, 0.3333, 0.117], ["Si", 0.5, 0.6667, 0.117], ["Si", 0.5, 0.1667, 0.117], ["Si", 0.6667, 0.5, 0.117], ["Si", 0.8333, 0.8333, 0.117], ["Si", 0.6667, 1.0, 0.117], ["Si", 0.8333, 0.3333, 0.117], ["Si", 0.0, 0.6667, 0.117], ["Si", 0.0, 0.1667, 0.117], ["C", 0.1667, 0.6667, 0.1317], ["C", 0.3333, 0.0, 0.1317], ["C", 0.1667, 0.1667, 0.1317], ["C", 0.3333, 0.5, 0.1317], ["C", 0.5, 0.8333, 0.1317], ["C", 0.5, 0.3333, 0.1317], ["C", 0.6667, 0.6667, 0.1317], ["C", 0.8333, 0.0, 0.1317], ["C", 0.6667, 0.1667, 0.1317], ["C", 0.8333, 0.5, 0.1317], ["C", 0.0, 0.8333, 0.1317], ["C", 0.0, 0.3333, 0.1317], ["Si", 0.1667, 0.6667, 0.1756], ["Si", 0.3333, 0.0, 0.1756], ["Si", 0.1667, 0.1667, 0.1756], ["Si", 0.3333, 0.5, 0.1756], ["Si", 0.5, 0.8333, 0.1756], ["Si", 0.5, 0.3333, 0.1756], ["Si", 0.6667, 0.6667, 0.1756], ["Si", 0.8333, 0.0, 0.1756], ["Si", 0.6667, 0.1667, 0.1756], ["Si", 0.8333, 0.5, 0.1756], ["Si", 0.0, 0.8333, 0.1756], ["Si", 0.0, 0.3333, 0.1756], ["C", 1.0, 0.5, 0.1901], ["C", 0.1667, 0.8333, 0.1901], ["C", 0.0, 0.0, 0.1901], ["C", 0.1667, 0.3333, 0.1901], ["C", 0.3333, 0.6667, 0.1901], ["C", 0.3333, 0.1667, 0.1901], ["C", 0.5, 0.5, 0.1901], ["C", 0.6667, 0.8333, 0.1901], ["C", 0.5, 1.0, 0.1901], ["C", 0.6667, 0.3333, 0.1901], ["C", 0.8333, 0.6667, 0.1901], ["C", 0.8333, 0.1667, 0.1901], ["Si", 1.0, 0.5, 0.2341], ["Si", 0.1667, 0.8333, 0.2341], ["Si", 0.0, 0.0, 0.2341], ["Si", 0.1667, 0.3333, 0.2341], ["Si", 0.3333, 0.6667, 0.2341], ["Si", 0.3333, 0.1667, 0.2341], ["Si", 0.5, 0.5, 0.2341], ["Si", 0.6667, 0.8333, 0.2341], ["Si", 0.5, 1.0, 0.2341], ["Si", 0.6667, 0.3333, 0.2341], ["Si", 0.8333, 0.6667, 0.2341], ["Si", 0.8333, 0.1667, 0.2341], ["C", 0.1667, 0.6667, 0.2487], ["C", 0.3333, 0.0, 0.2487], ["C", 0.1667, 0.1667, 0.2487], ["C", 0.3333, 0.5, 0.2487], ["C", 0.5, 0.8333, 0.2487], ["C", 0.5, 0.3333, 0.2487], ["C", 0.6667, 0.6667, 0.2487], ["C", 0.8333, 0.0, 0.2487], ["C", 0.6667, 0.1667, 0.2487], ["C", 0.8333, 0.5, 0.2487], ["C", 0.0, 0.8333, 0.2487], ["C", 0.0, 0.3333, 0.2487], ["H", 0.1667, 0.6667, 0.2736], ["H", 0.3333, 0.0, 0.2736], ["H", 0.1667, 0.1667, 0.2736], ["H", 0.3333, 0.5, 0.2736], ["H", 0.5, 0.8333, 0.2736], ["H", 0.5, 0.3333, 0.2736], ["H", 0.6667, 0.6667, 0.2736], ["H", 0.8333, 0.0, 0.2736], ["H", 0.6667, 0.1667, 0.2736], ["H", 0.8333, 0.5, 0.2736], ["H", 0.0, 0.8333, 0.2736], ["H", 0.0, 0.3333, 0.2736], ["O", 0.1278, 0.0228, 0.8454], ["O", 0.2486, 0.9728, 0.7335], ["Ti", 0.9901, 0.6826, 0.8762], ["Ti", 0.637, 0.4843, 0.8873], ["Ti", 0.8204, 0.8326, 0.6993], ["N", 0.3119, 0.1715, 0.7867], ["O", 0.0307, 0.6884, 0.7346], ["Ti", 0.9667, 0.3346, 0.8659], ["Ti", 0.3594, 0.3764, 0.762], ["O", 0.4151, 0.0936, 0.8376], ["O", 0.8214, 0.6776, 0.675], ["O", 0.3337, 0.1737, 0.9609], ["Ti", 0.4987, 0.1529, 0.9314], ["Ti", 0.8353, 0.4993, 0.9437], ["O", 0.9318, 0.8685, 0.7387], ["Ti", 0.3994, 0.5355, 0.8214], ["N", 0.8276, 0.5405, 0.7873], ["Ti", 0.3483, 0.8457, 0.9376], ["O", 0.9906, 0.513, 0.8526], ["Ti", 0.5136, 0.6678, 0.933], ["N", 0.4845, 0.5032, 0.9602], ["O", 0.47, 0.8145, 0.9074], ["O", 0.6223, 0.1352, 0.9055], ["O", 0.7892, 0.1842, 0.8592], ["O", 0.3236, 0.4874, 0.9135], ["Ti", 0.6664, 0.0251, 0.8815], ["O", 0.3601, 0.6679, 0.6753], ["O", 0.3752, 0.5116, 0.7309], ["N", 0.825, 0.5308, 0.9013], ["N", 0.6993, 0.9924, 0.7889], ["O", 0.5015, 0.3323, 0.9111], ["Ti", 0.1667, 0.0534, 0.7597], ["N", 0.5484, 0.8766, 0.7348], ["O", 0.0387, 0.8386, 0.9031], ["N", 0.2443, 0.4039, 0.7926], ["N", 0.0034, 0.5001, 0.9591], ["Ti", 0.1609, 0.9791, 0.9285], ["O", 0.1888, 0.6655, 0.905], ["O", 0.8439, 0.0258, 0.7238], ["Ti", 0.6562, 0.0169, 0.7019], ["O", 0.678, 0.1643, 0.7302], ["O", 0.494, 0.4824, 0.6743], ["N", 0.5367, 0.4526, 0.7894], ["O", 0.3321, 0.177, 0.6742], ["O", 0.9834, 0.3277, 0.726], ["O", 0.6638, 0.6667, 0.7205], ["Ti", 0.328, 0.7268, 0.7732], ["O", 0.1684, 0.3179, 0.6755], ["Ti", 0.829, 0.952, 0.7658], ["Ti", 0.4629, 0.2564, 0.8167], ["O", 0.7916, 0.7818, 0.7912], ["N", 0.461, 0.6942, 0.7959], ["Ti", 0.6531, 0.4949, 0.7021], ["N", 0.3255, 0.6663, 0.9591], ["O", 0.1769, 0.3444, 0.9611], ["N", 0.6641, 0.8443, 0.6789], ["O", 0.7937, 0.993, 0.9039], ["O", 0.6701, 0.3308, 0.9615], ["O", 0.7786, 0.4614, 0.7271], ["O", 0.1749, 0.8469, 0.9613], ["Ti", 0.7097, 0.5808, 0.8183], ["O", 0.3643, 0.3284, 0.8464], ["O", 0.1457, 0.6315, 0.7922], ["Ti", 0.3338, 0.3109, 0.7001], ["O", 0.6799, 0.3546, 0.6745], ["N", 0.6626, 0.8233, 0.9595], ["Ti", 0.6275, 0.842, 0.8205], ["Ti", 0.0637, 0.2592, 0.8033], ["Ti", 0.6464, 0.3867, 0.7626], ["Ti", 0.332, 0.7424, 0.8712], ["Ti", 0.9451, 0.7338, 0.7655], ["O", 0.9805, 0.4873, 0.6753], ["N", 0.3312, 0.9959, 0.9134], ["Ti", 0.1573, 0.5095, 0.9329], ["O", 0.644, 0.4228, 0.8451], ["N", 0.4873, 0.0035, 0.9606], ["Ti", 0.2683, 0.9365, 0.8163], ["O", 0.5943, 0.226, 0.7855], ["O", 0.2891, 0.7058, 0.7305], ["O", 0.3058, 0.583, 0.853], ["O", 0.9431, 0.3355, 0.8038], ["O", 0.8314, 0.148, 0.9623], ["N", 0.3866, 0.9154, 0.7864], ["N", 0.9991, 0.072, 0.7864], ["Ti", 0.9738, 0.5168, 0.8088], ["O", 0.0229, 0.3614, 0.9045], ["O", 0.8323, 0.6505, 0.9626], ["Ti", 0.9491, 0.9003, 0.8252], ["Ti", 0.579, 0.0337, 0.7652], ["O", 0.5299, 0.8876, 0.8515], ["Ti", 0.8493, 0.3489, 0.7019], ["Ti", 0.8257, 0.9905, 0.9443], ["O", 0.9804, 0.9929, 0.6756], ["Ti", 0.2012, 0.1927, 0.8654], ["O", 0.6125, 0.6302, 0.9027], ["O", 0.8101, 0.9299, 0.8416], ["O", 0.2168, 0.8014, 0.85], ["Ti", 0.0104, 0.1962, 0.7064], ["O", 0.1658, 0.8258, 0.6745], ["O", 0.079, 0.2567, 0.8482], ["Ti", 0.1969, 0.8034, 0.715], ["O", 0.5149, 0.0044, 0.6749], ["N", 0.8382, 0.1838, 0.6777], ["N", 0.1875, 0.2145, 0.7314], ["N", 0.5013, 0.3577, 0.7287], ["Ti", 0.3415, 0.354, 0.9361], ["N", 0.893, 0.7109, 0.8443], ["O", 0.594, 0.6469, 0.8382], ["Ti", 0.4737, 0.695, 0.7106], ["N", 0.0857, 0.8714, 0.7914], ["O", 0.1929, 0.1639, 0.9076], ["O", 0.9986, 0.994, 0.9606]]}, "definitions": "The barrier for holes is the channel's valence edge less the insulator's, and that for electrons is the insulator's conduction edge less the channel's. By our own rule, the glass's valence edge passes over one filled level for every 20 anions, which in oxides usually puts it 0.2 to 0.7 eV under the highest, and with nitrogen can put it further. Its conduction edge passes over up to as many empty levels that are spread over fewer than ten atoms.", "run_times": ["r²SCAN and HSE06 on the channel's crystal (8 atoms): 8 s on 16 vCPUs (Intel Xeon).", "melt, quench and vibrations of the glass with PET-MAD, 6 runs (107 atoms): 1,959 to 2,448 s each on 4 vCPUs (AMD EPYC).", "r²SCAN relaxation of the glass in the DFT code, 6 runs (107 atoms): 174 to 356 s each on 16 vCPUs (AMD EPYC).", "levels of the glass in the DFT code, once with HSE06 and twice with dielectric-dependent PBE0, 6 runs (107 atoms): 289 to 565 s each on 16 vCPUs (AMD EPYC).", "melt and quench of the insulator on the channel with PET-MAD, 10 runs (280 atoms): 668 to 1,707 s each on 16 vCPUs (AMD EPYC, Intel Xeon).", "r²SCAN relaxation of the stack in the DFT code, 10 runs (376 atoms): 231 to 382 s each on 16 vCPUs (AMD EPYC, Intel Xeon)."]}